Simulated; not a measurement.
{"formula": "CrNbO4", "space_group": "Pbcn", "property": "magnetic ordering temperature, exchange couplings and magnons", "method": {"name": "r²SCAN+U (U = 1 eV on Cr) fit to collinear orders' energies, with a classical Monte Carlo", "program": "The DFT code and UppASD 6.0.2", "known_error": "On oxides and fluorides with a U it was mostly too low, and came within a quarter of the measured ordering temperature for 7 of 9 in our first test but only 1 of 11 in a second, where it gave 0.1 to 2 times the measured one, and it was far too high for a ferromagnetic iodide."}, "notes": ["The couplings are from the energies of collinear orders, with the relaxed crystal held. 19 runs were made, in cells of up to 48 atoms. The k-meshes have 20 to 40 points.", "The Curie–Weiss temperature is much rougher than an ordering temperature, and can have the wrong sign where couplings compete.", "A coupling's neighbours are the number of such pairs that an atom of its first site has, on average.", "With the same couplings, quantum spins S would have mean-field and Curie–Weiss temperatures (S + 1)/S times as large as these classical ones.", "With a U the couplings and magnons may still be too strong. Classical spins order too low, which can hide that in the temperature.", "The remaining notes are on the crystal's structure and ground state.", "In our tests on oxides, the gap in r²SCAN with a U missed measured ones by 0.5 eV on average, and was about as often too wide as too narrow.", "r²SCAN+U can choose the wrong magnetic order, or give one to a crystal that really has none."], "values": {"curie_temperature_K": 23, "mean_field_temperature_K": 33, "curie_weiss_temperature_K": 33, "model_keeps_the_order": true, "magnon_bandwidth_meV": 12, "spin_wave_stiffness_meV_Å2": 14, "exchange_stiffness_pJ_per_m": 0.26, "mean_spins_with_what_they_induce_μB": {"Cr": 3.0}, "chief_couplings": [{"pair": "Cr–Cr", "distance_Å": 3.63, "neighbours": 4, "J_meV": 1.87}, {"pair": "Cr–Cr", "distance_Å": 4.66, "neighbours": 2, "J_meV": -0.31}, {"pair": "Cr–Cr", "distance_Å": 4.97, "neighbours": 2, "J_meV": 0.31}, {"pair": "Cr–Cr", "distance_Å": 5.58, "neighbours": 2, "J_meV": -0.16}, {"pair": "Cr–Cr", "distance_Å": 6.16, "neighbours": 8, "J_meV": 0.22}, {"pair": "Cr–Cr", "distance_Å": 6.81, "neighbours": 2, "J_meV": -0.08}, {"pair": "Cr–Cr", "distance_Å": 7.27, "neighbours": 2, "J_meV": -0.14}]}, "structure": {"cell": {"a": 4.659, "b": 5.579, "c": 9.946}, "sites": [["Cr", "4a", 0, 0, 0], ["Nb", "4c", 0, 0.3449, 0.25], ["O", "8d", 0.2172, 0.2689, 0.0867], ["O", "8d", 0.2232, 0.0394, 0.3338]], "relaxed_in": "r²SCAN+U (U = 1 eV on Cr)", "starting_structure": "a calculated one from the Alexandria database"}, "ground_state": {"method": "r²SCAN+U", "program": "dft", "energy_above_hull_meV_per_atom": 0, "magnetic_order": "ferromagnetic"}, "notes_on_the_results": {"notes": ["They are fitted to E = −Σ J e·e over pairs of unit vectors, so a positive J favours parallel spins. There are 9 couplings, out to 7.5 Å, which take in those of longer bonds. Of the couplings, 1 is too small to tell from none, and taken as none. The fit has no separate term for 2 bonds within that reach, the shortest at 6.81 Å, so their couplings are either missing or taken in by others. The fit misses the energies by 0.05 meV per spin, where those energies span 9.2 meV per spin. With only 7 of the couplings it misses by 0.13, so the others may be standing in for something else, and the results are rough.", "All of one atom's couplings add up to: Cr +8.47 meV.", "In the model this order is stable against every small turn, so no spiral, canting or other order lies lower.", "The magnons are from linear spin-wave theory without anisotropy. Their stiffness is the geometric mean of three principal values that run from 8.9 to 18 meV Å²."]}, "run_times": {"this_property": ["r²SCAN+U single point, 4 runs (24 atoms, 40 k-points, spin-polarised): 28 to 29 s each on 4 vCPUs (AMD EPYC), summing to 1.9 min.", "r²SCAN+U single point, 15 runs (48 atoms, spin-polarised): from 7 s to 21 s (both of those: 24 k-points) on 16 vCPUs (AMD EPYC), summing to 3.6 min.", "UppASD, classical Heisenberg Monte Carlo temperature scan with the model's ground state and spin waves (4 spins and 44 couplings per cell, supercells of some thousands of spins): 36 s on 16 vCPUs (AMD EPYC).", "Together these used 75 vCPU-minutes."]}}